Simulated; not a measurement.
{"formula": "Li2SnSe3", "space_group": "Cc", "property": "point defect", "of": {"defect": "F on Se's site", "site": ["Se", "4a", 0.2921, 0.4174, 0.897]}, "method": {"name": "r²SCAN+rVV10 supercell at one k-point, searched from several starting structures in PBEsol, corrected for its size, and set against HSE06's band edges", "program": "VASP 6.6.1, with our DFT code for the band edges and the permittivity, and pydefect 0.10.1 for the correction", "known_error": "Twenty donors' levels were 0.15 eV from measured ones on average, but the seven deeper than 0.1 eV were 0.4 off and the worst 1.4, and localised holes were up to 0.8 eV too deep; formation energies were 0.5 eV off for Schottky and Frenkel pairs, nearly all in halides, and a like calculation of neutral oxygen vacancies was 0.8 eV off."}, "notes": ["Charges from +1 to −1 were calculated, in a supercell of 48 atoms whose images lie 10.6 Å apart. There, at one mean-value k-point, away from Γ, VASP relaxed 13 defect structures with PBEsol, and then, with r²SCAN+rVV10, the best at each charge that the defect held. A relaxation stops, often at its first step in the second functional, once it is predicted to gain under 4 meV more in the first or 8 meV in the second, and that gain is counted. One that runs out of steps may have up to 50 meV left. The size correction (after Kumagai and Oba) uses a static permittivity of 7.1 to 9.6 by axis. Of three sites it is on the one that is lowest at a charge of +1, by 0.14 and 0.86 eV in PBEsol. Its other charges were started only there, and on another site its levels may differ.", "F₂ is taken as no richer than at 1000 K and 1 bar, and all else is at 0 K.", "The remaining notes are on the crystal's structure and ground state.", "The gap in r²SCAN+rVV10 is typically 20 to 30% too narrow, by our tests."], "caution": "Some of these results are doubtful; see the notes after them.", "structure": {"cell": {"a": 12.522, "b": 7.21, "c": 7.826, "beta": 120.98}, "sites": [["Li", "4a", 0, 0.0658, 0], ["Li", "4a", 0.1739, 0.4123, 0.5264], ["Sn", "4a", 0.3172, 0.0852, -0.0068], ["Se", "4a", 0.1235, 0.0972, 0.3746], ["Se", "4a", 0.2921, 0.4174, 0.897], ["Se", "4a", 0.4575, 0.0797, 0.3828]], "relaxed_in": "r²SCAN+rVV10", "starting_structure": "a measured one from the Crystallography Open Database"}, "values": {"host_band_gap_eV": 2.21, "stable_charges": [1, 0, -1], "transition_levels": [{"charges": "+1/0", "above_valence_band_eV": null, "below_conduction_band_eV": null}, {"charges": "0/-1", "above_valence_band_eV": 1.29, "below_conduction_band_eV": 0.91, "kind": "hole localised at the defect"}], "formation_energy_with_fermi_level_at_valence_band_top_eV": {"+1": 0.49, "0": 1.26, "-1": 2.55}, "formation_energy_with_fermi_level_in_mid_gap_eV": 1.26, "growth_for_these_energies": {"favours_the_defect": "most", "chemical_potentials_from_elements_at_0_K_eV": {"F": -4.41, "Se": -0.37}, "in_equilibrium_with": ["solid LiF from the Materials Project", "solid SnSe from the Materials Project"]}, "unpaired_electrons": {"+1": 0, "0": 1, "-1": 0}}, "ground_state": {"method": "r²SCAN+rVV10", "program": "our DFT code", "energy_above_hull_meV_per_atom": 0, "magnetic_order": "none"}, "notes_on_the_results": {"notes": ["Aligned by the mean electrostatic potential, HSE06's valence-band top lies 0.32 eV below r²SCAN+rVV10's, and its conduction-band bottom 0.21 eV above r²SCAN+rVV10's, whose gap is 1.68 eV with the supercell's settings. These values leave out spin–orbit coupling, which narrows the ground state's gap by 0.07 eV. Unless it is said below, a deep level stays put while those edges move, so its depth changes by that edge's shift.", "The level (+1/0) isn't settled, since if the localised hole comes out too deep, it comes out too near the valence band. The crossing (+1/−1) doesn't depend on that, and lies 1.03 eV above the valence-band top. At the level (0/−1) the hole is localised on and around one Sn (one with 3 Se neighbours). Its energy is taken from the orbital that it empties, in the distorted cell with that orbital filled, since r²SCAN would spread it out, and moves with the valence-band top from r²SCAN to HSE06. In our tests holes that spread this far over their neighbours came out 0.2 to 0.3 eV too deep in a cell of the usual size.", "At a charge of +1, it has 2 Li at 1.95 to 2.13 Å and 1 Sn at 2.13 Å, where Se had 1 Sn at 2.48 Å and 3 Li at 2.49 to 2.53 Å (of which 1 Li is now 3.63 Å away), and lies 0.7 Å off the site. At a charge of −1, it has 3 Li at 1.82 Å, where Se had 1 Sn at 2.48 Å and 3 Li at 2.49 to 2.53 Å (of which 1 Sn is now 3.13 Å away), and lies 0.9 Å off the site. At a charge of 0 the defect has the localised hole. 38% of its orbital is on one Sn, with 45% in all on three Se nearby. The Sn's 3 bonds to Se, of 2.58 to 2.82 Å, shorten by between 0.06 and 0.14 Å. The Sn moves 0.35 Å relative to those neighbours.", "The following capture's numbers are only for information, and aren't settled, since the carrier is loosely trapped, and in GaN such a one's emission came out 0.8 eV too low. At a charge of 0 the defect can capture an electron from the conduction-band bottom, which frees 0.91 eV. The atoms then move, by 4.6 amu^½ Å in mass-weighted distance, and give 0.56 eV to phonons, so the emission peaks at 0.35 eV. Of that relaxation, 0.11 eV is the correction for the cell's size, mostly for the ions' polarisation beyond it. The motion and its forces are only those within the cell. By the forces that set off that motion, the phonons' mean energy is 25 meV, and so the Huang–Rhys factor is 22. That makes the band 0.28 eV wide at half its height in the cold, and 0.42 eV at 300 K. The two states' parabolas cross 0.05 eV up, which is the classical barrier to capture without light. Any error in HSE06's gap passes into these energies.", "By this method a hole also traps itself in the perfect crystal, by 0.15 eV, so no more than the rest of its depth binds it to the defect.", "These numbers aren't settled, and are only for information. Counted from the valence-band top, the runs put the level (+1/0) at 0.76 eV.", "The charge 0 is stable by only 0.27 eV, which is within this method's error, so it may not be stable at all. Only the nearest neighbours are listed, so longer bonds may be left out."]}, "run_times": {"this_property": ["Our DFT code, r²SCAN single point, 2 runs (12 atoms): 12 s (36 k-points) and 18 s (5×5×5 k-mesh) on 4 vCPUs (AMD EPYC 9R45).", "Our DFT code, r²SCAN single point with band energies, 3 runs (12 atoms): from 23 s (36 k-points, bands at 5 k-points) to 43 s (36 k-points, bands at 75 k-points) on 4 vCPUs (Intel Xeon), summing to 99 s.", "Our DFT code, HSE06 single point (12 atoms, 36 k-points): 84 s on 16 vCPUs (Intel Xeon).", "Our DFT code, r²SCAN DFPT Γ-point phonons, permittivity and Born charges with their ground state (12 atoms, 48 k-points, further k-points of its own for the field's response): 95 s on 16 vCPUs (AMD EPYC).", "pydefect, finite-size charge corrections, 16 runs: 1 to 2 s each on 4 vCPUs (AMD EPYC), summing to 20 s.", "Its runs, timed or not, include those on the perfect crystal, and any on an element, but not those behind its hull of competing phases."]}}